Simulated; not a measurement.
{"formula": "Cs3CmSb2O6", "space_group": "P-3m1", "property": "electric field gradients and quadrupole couplings", "method": {"name": "r²SCAN", "program": "dft", "known_error": "In our tests on 74 crystals, none a known magnet or with a U, 83 quadrupole couplings lay typically 10% from the measured ones, but small ones can be far off, and in four salts with nearly degenerate d orbitals Fe's Mössbauer splittings were mostly 1.6 to 3 times too large."}, "notes": ["The gradients are for atoms at rest. Vzz is the tensor's principal value of largest size. A coupling is the size of eQVzz/h, for the isotope's tabulated quadrupole moment Q (Stone, IAEA, INDC(NDS)-0833, 2021). A site's number counts its element's sites in the structure's order.", "Spin–orbit coupling is left out, which can move the gradients at and beside Cm and Sb. In our tests it moved some heavy elements' by next to nothing, and Bi's in Bi₂Se₃ by over half.", "The gradients are those of the magnetic state, whose order, uneven filling of the orbitals or slight distortion can give a site a gradient or an asymmetry that the structure's symmetry forbids. Where it makes a site's atoms differ, the largest is given. An NQR line leaves out the hyperfine field of that order, which would split it.", "The remaining notes are on the crystal's structure and ground state.", "Nearly all the compounds of Cm from which the hull is built are copies of like elements' compounds, so a missing competing phase is likelier than usual.", "The gap in r²SCAN is typically 20 to 30% too narrow, by our tests.", "With spin–orbit coupling a gap in r²SCAN is usually too narrow, so it needn't be nearer the real one than the gap without.", "r²SCAN can choose the wrong magnetic order, or give one to a crystal that really has none."], "values": {"sites": {"Cs1": {"Vzz_1e21_V_per_m2": -15.3, "asymmetry": 0.0, "isotope": "133Cs", "quadrupole_coupling_size_MHz": 1.27, "highest_NQR_line_MHz": 0.272}, "Cs2": {"Vzz_1e21_V_per_m2": 10.7, "asymmetry": 0.0, "isotope": "133Cs", "quadrupole_coupling_size_MHz": 0.89, "highest_NQR_line_MHz": 0.191}, "Cm": {"Vzz_1e21_V_per_m2": null}, "Sb": {"Vzz_1e21_V_per_m2": -28.9, "asymmetry": 0.0, "Vzz_axis": "along c", "isotope": "121Sb", "quadrupole_coupling_size_MHz": 380, "highest_NQR_line_MHz": 114}, "O": {"Vzz_1e21_V_per_m2": 8.35, "asymmetry": 0.02, "isotope": "17O", "quadrupole_coupling_size_MHz": 5.17, "highest_NQR_line_MHz": 1.55}}}, "structure": {"cell": {"a": 6.336, "c": 7.919}, "sites": [["Cs", "1a", 0, 0, 0], ["Cs", "2d", "1/3", "2/3", 0.3294], ["Cm", "1b", 0, 0, 0.5], ["Sb", "2d", "1/3", "2/3", 0.7863], ["O", "6i", 0.1762, 0.8238, 0.6727]], "relaxed_in": "r²SCAN", "starting_structure": "a guess, made by putting other elements into another crystal's structure, with its cell estimated from like compounds, by learned potentials and a fit to DFT's volumes"}, "ground_state": {"method": "r²SCAN", "program": "dft", "energy_above_hull_meV_per_atom": 0, "magnetic_order": "antiferromagnetic"}, "notes_on_the_results": {"notes": ["In 10²¹ V/m², Vzz comes out as +3.41 (asymmetry 0.00) at Cm. That isn't given as a value, since the f shell may be partly filled, and this calculation can't be relied on for which of its orbitals are filled.", "By Löwdin's projections, Sb's p orbital along the axis of Vzz holds 0.97 electrons, and the two across it 0.58 each on average. These counts move charge from anions to cations, so they compare only between sites with like neighbours, and to about 0.03 electron. In our tests such counts followed large changes of a gradient, but not always those of about 10%."]}, "run_times": {"this_property": ["r²SCAN single point with electric field gradients (24 atoms, 72 k-points, spin-polarised): 53 s on 16 vCPUs (Intel Xeon).", "r²SCAN single point (24 atoms, 72 k-points, spin-polarised): 80 s on 16 vCPUs (Intel Xeon).", "Together these used 35 vCPU-minutes."]}}